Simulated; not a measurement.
{"formula": "SrCa2Sn9", "space_group": "P4/mmm", "property": "core-level shift in X-ray photoemission", "of": {"line": "Ca 2p", "reference": "calcium, in space group 225"}, "method": {"name": "r²SCAN without spin–orbit coupling, with a core electron lifted to the Fermi level on one atom in a supercell of 48 atoms, and the valence electrons relaxed (ΔSCF). Our own script subtracts the reference crystal's result", "program": "VASP 6.6.1", "known_error": "In our tests on 43 lines of metals it missed the measured shifts by 0.3 eV on average, and Pd's and Pt's in intermetallics were about 0.6 too high."}, "notes": ["A positive shift is a higher binding energy than the reference's. The initial-state part is from the level's depth in the ground state, and the screening part is positive where the hole is screened less well than in the reference. Satellites, vibrations and surfaces are left out.", "The level's depth is from the crystal's own cell, and the screening part from two runs of the supercell with the same settings, with the hole and without. There the hole's atom is a species of its own, and the others may have softer PAW files.", "The reference was calculated at its measured structure.", "The remaining notes are on the crystal's structure and ground state.", "r²SCAN puts grey tin, the reference for Sn, about 0.1 eV per atom too far below white tin, the metal (against the real difference in Mehl et al., arXiv:2010.07168). So a metal's formation energy can be about 0.1 eV too high for each Sn atom, as our fit to measured intermetallics also finds, with a wide scatter. That changes its energy above the hull only where elemental Sn is a competing phase."], "values": {"binding_energy_from_the_fermi_level_eV": 345.6, "binding_energy_shift_eV": -0.6, "initial_state_part_eV": -0.83, "screening_part_eV": 0.23, "counted_from": "the Fermi level", "reference_counted_from": "the Fermi level"}, "structure": {"cell": {"a": 4.785, "c": 14.274}, "sites": [["Sr", "1a", 0, 0, 0], ["Ca", "2g", 0, 0, 0.3357], ["Sn", "1c", 0.5, 0.5, 0], ["Sn", "2e", 0, 0.5, 0.5], ["Sn", "2h", 0.5, 0.5, 0.3356], ["Sn", "4i", 0, 0.5, 0.1719]], "relaxed_in": "r²SCAN", "starting_structure": "a calculated one from the Alexandria database"}, "ground_state": {"method": "r²SCAN", "program": "our DFT code", "energy_above_hull_meV_per_atom": 65, "magnetic_order": "none"}, "run_times": {"this_property": ["VASP, r²SCAN ground state with its core levels, 2 runs: 11 s (1 atom, 17×17×17 k-mesh) and 5.1 min (12 atoms, 288 k-points) on 16 vCPUs.", "VASP, r²SCAN ΔSCF core-level binding energy from a ground state and a core-hole run, 2 runs: 15 min (48 atoms, 36 k-points) and 15 min (27 atoms, 3×3×3 k-mesh) on 16 vCPUs (AMD EPYC).", "Together these used 9.3 vCPU-hours.", "Its runs, timed or not, include those on its reference."]}}